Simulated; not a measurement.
{"series": "recombinative desorption, as the site changes (reaction: Cl* + H* → HCl(g); crystal: Si; face: (001)-2×1; cover of the other sites: H; a guest atom: with one P atom just under the site)", "what_changes": "the site", "about": "These values are gathered from the members' own records, and the series may have further members that aren't given here. A pair of members is compared in the methods that have both. The methods disagree on it if two put it in opposite orders, each by more than any stated margin, and it's otherwise too close to tell if one is within that margin. Signs are counted likewise. A percentage is null where the mean size is within the margin. Agreement between methods doesn't show that they're right.", "quantities": [{"quantity": "the barrier from the lowest earlier minimum on the surface to the saddle, in eV", "methods_and_checks": ["Plane-wave PAW DFT on slabs in the DFT code, with no zero-point terms. A learned potential proposed the structures, r²SCAN+rVV10 converged them, and any other method is a single point on those. This sort of step missed our check against measurements. Against 6 measured barriers to the desorption of H₂ from Si, Ge and diamond, and of HCl and HBr from Ge, with zero-point terms added and the lowest of our mechanisms for each, r²SCAN+rVV10 was off by 0.33 eV on average (15% of their mean size), and too high in 4. On the same structures the error was 0.34 eV (15%) in HSE06-D3(BJ), 0.43 eV (19%) in rev-vdW-DF2, 0.49 eV (21%) in RPBE. Of 8 differences over 0.3 eV between those cases, r²SCAN+rVV10 had the right sign in 8, and was off by 0.63 eV (39%) on average. Most of the references rest on desorption peaks with an assumed prefactor, and are uncertain by about 15%. The largest misses, on diamond, are each for one mechanism. RPBE has no dispersion term, so can put a state that dispersion binds, as it does a large adsorbed molecule, far too high. The methods' agreement is therefore also counted without it."], "members": [{"member": "at neighbouring atoms of two dimers in one row (Si–Cl and Si–H)", "note": "The program warned of one of its states in HSE06-D3(BJ).", "r²SCAN+rVV10": 2.04, "HSE06-D3(BJ)": 2.0, "rev-vdW-DF2": 1.86, "RPBE": 1.69}, {"member": "at the two atoms of one dimer (Si–Cl and Si–H)", "note": "The program warned of one of its states in HSE06-D3(BJ).", "r²SCAN+rVV10": 2.08, "HSE06-D3(BJ)": 2.16, "rev-vdW-DF2": 1.94, "RPBE": 1.85}], "agreement": {"margin": 0.03, "all methods but RPBE": {"on_each_member's_sign": {"agree": 2, "disagree": 0}, "on_each_pair's_order": {"agree": 1, "disagree": 0}}, "all methods": {"on_each_member's_sign": {"agree": 2, "disagree": 0}, "on_each_pair's_order": {"agree": 1, "disagree": 0}}, "HSE06-D3(BJ) against r²SCAN+rVV10": {"on_each_member's_sign": {"agree": 2, "disagree": 0}, "on_each_pair's_order": {"agree": 1, "disagree": 0}, "mean_difference": 0.02, "mean_absolute_difference_as_percent_of_the_mean_size": 2.9, "mean_absolute_difference_in_changes_between_members_as_percent_of_their_mean_size": 300.0}, "rev-vdW-DF2 against r²SCAN+rVV10": {"on_each_member's_sign": {"agree": 2, "disagree": 0}, "on_each_pair's_order": {"agree": 1, "disagree": 0}, "mean_difference": -0.16, "mean_absolute_difference_as_percent_of_the_mean_size": 7.8, "mean_absolute_difference_in_changes_between_members_as_percent_of_their_mean_size": 100.0}, "RPBE against r²SCAN+rVV10": {"on_each_member's_sign": {"agree": 2, "disagree": 0}, "on_each_pair's_order": {"agree": 1, "disagree": 0}, "mean_difference": -0.29, "mean_absolute_difference_as_percent_of_the_mean_size": 14.1, "mean_absolute_difference_in_changes_between_members_as_percent_of_their_mean_size": 300.0}}}, {"quantity": "the largest rise on the whole way from the reactants to the products, any desorption included, in eV", "methods_and_checks": ["Plane-wave PAW DFT on slabs in the DFT code, with no zero-point terms. A learned potential proposed the structures, r²SCAN+rVV10 converged them, and any other method is a single point on those. This sort of step missed our check against measurements. Against 6 measured barriers to the desorption of H₂ from Si, Ge and diamond, and of HCl and HBr from Ge, with zero-point terms added and the lowest of our mechanisms for each, r²SCAN+rVV10 was off by 0.33 eV on average (15% of their mean size), and too high in 4. On the same structures the error was 0.34 eV (15%) in HSE06-D3(BJ), 0.43 eV (19%) in rev-vdW-DF2, 0.49 eV (21%) in RPBE. Of 8 differences over 0.3 eV between those cases, r²SCAN+rVV10 had the right sign in 8, and was off by 0.63 eV (39%) on average. Most of the references rest on desorption peaks with an assumed prefactor, and are uncertain by about 15%. The largest misses, on diamond, are each for one mechanism. RPBE has no dispersion term, so can put a state that dispersion binds, as it does a large adsorbed molecule, far too high. The methods' agreement is therefore also counted without it."], "members": [{"member": "at neighbouring atoms of two dimers in one row (Si–Cl and Si–H)", "note": "The program warned of one of its states in HSE06-D3(BJ).", "r²SCAN+rVV10": 2.18, "HSE06-D3(BJ)": 2.13, "rev-vdW-DF2": 2.0, "RPBE": 1.75}, {"member": "at the two atoms of one dimer (Si–Cl and Si–H)", "note": "The program warned of one of its states in HSE06-D3(BJ).", "r²SCAN+rVV10": 2.17, "HSE06-D3(BJ)": 2.16, "rev-vdW-DF2": 1.99, "RPBE": 1.85}], "agreement": {"margin": 0.03, "all methods but RPBE": {"on_each_member's_sign": {"agree": 2, "disagree": 0}, "on_each_pair's_order": {"agree": 0, "disagree": 0, "too_close_to_tell": 1}}, "all methods": {"on_each_member's_sign": {"agree": 2, "disagree": 0}, "on_each_pair's_order": {"agree": 0, "disagree": 0, "too_close_to_tell": 1}}, "HSE06-D3(BJ) against r²SCAN+rVV10": {"on_each_member's_sign": {"agree": 2, "disagree": 0}, "on_each_pair's_order": {"agree": 0, "disagree": 0, "too_close_to_tell": 1}, "mean_difference": -0.03, "mean_absolute_difference_as_percent_of_the_mean_size": 1.4, "mean_absolute_difference_in_changes_between_members_as_percent_of_their_mean_size": null}, "rev-vdW-DF2 against r²SCAN+rVV10": {"on_each_member's_sign": {"agree": 2, "disagree": 0}, "on_each_pair's_order": {"agree": 0, "disagree": 0, "too_close_to_tell": 1}, "mean_difference": -0.18, "mean_absolute_difference_as_percent_of_the_mean_size": 8.3, "mean_absolute_difference_in_changes_between_members_as_percent_of_their_mean_size": null}, "RPBE against r²SCAN+rVV10": {"on_each_member's_sign": {"agree": 2, "disagree": 0}, "on_each_pair's_order": {"agree": 0, "disagree": 0, "too_close_to_tell": 1}, "mean_difference": -0.375, "mean_absolute_difference_as_percent_of_the_mean_size": 17.2, "mean_absolute_difference_in_changes_between_members_as_percent_of_their_mean_size": null}}}, {"quantity": "the reaction energy, in eV", "methods_and_checks": ["Plane-wave PAW DFT on slabs in the DFT code, with no zero-point terms. A learned potential proposed the structures, r²SCAN+rVV10 converged them, and any other method is a single point on those. This sort of step missed our check against measurements. Against 6 measured barriers to the desorption of H₂ from Si, Ge and diamond, and of HCl and HBr from Ge, with zero-point terms added and the lowest of our mechanisms for each, r²SCAN+rVV10 was off by 0.33 eV on average (15% of their mean size), and too high in 4. On the same structures the error was 0.34 eV (15%) in HSE06-D3(BJ), 0.43 eV (19%) in rev-vdW-DF2, 0.49 eV (21%) in RPBE. Of 8 differences over 0.3 eV between those cases, r²SCAN+rVV10 had the right sign in 8, and was off by 0.63 eV (39%) on average. Most of the references rest on desorption peaks with an assumed prefactor, and are uncertain by about 15%. The largest misses, on diamond, are each for one mechanism. RPBE has no dispersion term, so can put a state that dispersion binds, as it does a large adsorbed molecule, far too high. The methods' agreement is therefore also counted without it."], "members": [{"member": "at neighbouring atoms of two dimers in one row (Si–Cl and Si–H)", "note": "The program warned of one of its states in HSE06-D3(BJ).", "r²SCAN+rVV10": 2.18, "HSE06-D3(BJ)": 2.13, "rev-vdW-DF2": 2.0, "RPBE": 1.59}, {"member": "at the two atoms of one dimer (Si–Cl and Si–H)", "note": "The program warned of one of its states in HSE06-D3(BJ).", "r²SCAN+rVV10": 2.17, "HSE06-D3(BJ)": 2.12, "rev-vdW-DF2": 1.99, "RPBE": 1.58}], "agreement": {"margin": 0.03, "all methods but RPBE": {"on_each_member's_sign": {"agree": 2, "disagree": 0}, "on_each_pair's_order": {"agree": 0, "disagree": 0, "too_close_to_tell": 1}}, "all methods": {"on_each_member's_sign": {"agree": 2, "disagree": 0}, "on_each_pair's_order": {"agree": 0, "disagree": 0, "too_close_to_tell": 1}}, "HSE06-D3(BJ) against r²SCAN+rVV10": {"on_each_member's_sign": {"agree": 2, "disagree": 0}, "on_each_pair's_order": {"agree": 0, "disagree": 0, "too_close_to_tell": 1}, "mean_difference": -0.05, "mean_absolute_difference_as_percent_of_the_mean_size": 2.3, "mean_absolute_difference_in_changes_between_members_as_percent_of_their_mean_size": null}, "rev-vdW-DF2 against r²SCAN+rVV10": {"on_each_member's_sign": {"agree": 2, "disagree": 0}, "on_each_pair's_order": {"agree": 0, "disagree": 0, "too_close_to_tell": 1}, "mean_difference": -0.18, "mean_absolute_difference_as_percent_of_the_mean_size": 8.3, "mean_absolute_difference_in_changes_between_members_as_percent_of_their_mean_size": null}, "RPBE against r²SCAN+rVV10": {"on_each_member's_sign": {"agree": 2, "disagree": 0}, "on_each_pair's_order": {"agree": 0, "disagree": 0, "too_close_to_tell": 1}, "mean_difference": -0.59, "mean_absolute_difference_as_percent_of_the_mean_size": 27.1, "mean_absolute_difference_in_changes_between_members_as_percent_of_their_mean_size": null}}}]}